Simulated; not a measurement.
{"formula": "ScZrMnSi2", "space_group": "C2/m", "property": "Bader charges", "method": {"name": "r²SCAN, with Bader's analysis of the density", "program": "our DFT code", "known_error": "In our tests on over 100 crystals, our DFT code's and VASP's mean charges of an element differed by 0.01 e in the median, and by about 0.3 e at most, in perchlorates, where our DFT code's match a calculation with all the electrons."}, "notes": ["Sites are numbered by element in the order of the structure's list, and are given only where an element's atoms differ by 0.05 e or more.", "A Bader charge is not an oxidation state: in a salt it's usually smaller, and in an alloy it also counts how the atoms share the space.", "Our own script averages the atoms' charges, and gives any maximum of the density on a bond between two like atoms of a non-metal or metalloid to those atoms.", "Electrons between the atoms, as in an electride, count as an atom's unless the density has a maximum there.", "The remaining notes are on the crystal's structure and ground state.", "r²SCAN can give a metal moments that are too large, or that the real one lacks, and can choose the wrong order."], "structure": {"cell": {"a": 10.169, "b": 3.93, "c": 9.555, "beta": 118.01}, "sites": [["Sc", "4i", 0.0093, 0, 0.1787], ["Zr", "4i", 0.1883, 0, 0.6063], ["Mn", "4i", 0.2793, 0, 0.1327], ["Si", "4i", 0.3666, 0, 0.9347], ["Si", "4i", 0.4816, 0, 0.6169]], "relaxed_in": "r²SCAN", "starting_structure": "a calculated one from the Open Quantum Materials Database"}, "values": {"mean_charges_e": {"Sc": 1.51, "Zr": 1.34, "Mn": -0.05, "Si": -1.4}, "charges_of_unlike_sites_e": {"Si1": -1.22, "Si2": -1.58}, "mean_basin_volumes_Å3": {"Sc": 11.0, "Zr": 16.3, "Mn": 14.5, "Si": 21.2}}, "ground_state": {"method": "r²SCAN", "program": "our DFT code", "energy_above_hull_meV_per_atom": 20, "magnetic_order": "antiferromagnetic"}, "run_times": {"this_property": ["Our DFT code, r²SCAN single point with Bader charges (10 atoms, 540 k-points, spin-polarised): 69 s on 16 vCPUs (AMD EPYC)."]}}